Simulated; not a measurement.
{"formula": "FeU2S5", "space_group": "C2/c", "property": "Bader charges", "method": {"name": "r²SCAN, with Bader's analysis of the density", "program": "our DFT code", "known_error": "In our tests on over 100 crystals, our DFT code's and VASP's mean charges of an element differed by 0.01 e in the median, and by about 0.3 e at most, in perchlorates, where our DFT code's match a calculation with all the electrons."}, "notes": ["A Bader charge is not an oxidation state: in a salt it's usually smaller, and in an alloy it also counts how the atoms share the space.", "Our own script averages the atoms' charges, and gives any maximum of the density on a bond between two like atoms of a non-metal or metalloid to those atoms.", "The values leave out spin–orbit coupling.", "The remaining notes are on the crystal's structure and ground state.", "A partly filled 5f shell has several states in r²SCAN, and a calculation can end in one that is up to 0.1 eV per atom above the lowest, with another gap and another ranking of the magnetic orders.", "The ground state's moments on uranium are the spins alone, without the orbital moments that spin–orbit coupling brings. The real moments on uranium, and their order, may be quite different, or they may vanish.", "r²SCAN puts the filled 5f levels of uranium too high and the empty ones too low, so the real gap may be much wider than r²SCAN's.", "With spin–orbit coupling a gap in r²SCAN is usually too narrow, so it needn't be nearer the real one than the gap without.", "r²SCAN can choose the wrong magnetic order, or give one to a crystal that really has none."], "structure": {"cell": {"a": 14.809, "b": 6.376, "c": 6.993, "beta": 97.69}, "sites": [["Fe", "4c", 0.25, 0.25, 0], ["U", "8f", 0.1062, 0.2202, 0.583], ["S", "4e", 0, 0.075, 0.25], ["S", "8f", 0.0918, 0.3796, 0.9307], ["S", "8f", 0.2193, 0.0758, 0.3112]], "relaxed_in": "r²SCAN", "starting_structure": "a calculated one from the Materials Project"}, "values": {"mean_charges_e": {"Fe": 1.13, "U": 2.14, "S": -1.08}, "mean_basin_volumes_Å3": {"Fe": 10.6, "U": 18.7, "S": 23.1}}, "ground_state": {"method": "r²SCAN", "program": "our DFT code", "energy_above_hull_meV_per_atom": 0, "magnetic_order": "antiferromagnetic"}, "run_times": {"this_property": ["Our DFT code, r²SCAN single point with Bader charges (16 atoms, 120 k-points, spin-polarised): 1.9 min on 16 vCPUs (AMD EPYC)."]}}